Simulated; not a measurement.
{"formula": "Gd6BiO12", "space_group": "R-3", "property": "core-level shift in X-ray photoemission", "of": {"line": "Bi 4f", "reference": "bismuth, in space group 166"}, "method": {"name": "r²SCAN without spin–orbit coupling, with a core electron lifted to the Fermi level on one atom in a supercell of 38 atoms, and the valence electrons relaxed (ΔSCF). Our own script subtracts the reference crystal's result", "program": "VASP 6.6.1", "known_error": "Our only tests on magnets were ten lines of Fe, Co, Ni, NiO, Co₃Sn₂S₂, CuBi₂O₄ and VN (to which r²SCAN gives moments), of which divalent Cu's lay 1.5 eV below the measured one, and the others from 0.7 below to 0.4 above, while in ionic oxides without moments most lines were about 1 eV too high."}, "notes": ["The f states of Gd are treated as ordinary bands, without spin–orbit coupling or a correction for their correlation. If they lie at the Fermi level, both the hole's screening and the energy, which is counted from there, are less sure than usual.", "A positive shift is a higher binding energy than the reference's. The initial-state part is from the level's depth in the ground state, and the screening part is positive where the hole is screened less well than in the reference. Satellites, vibrations and surfaces are left out.", "The level's depth is from the crystal's own cell, and the screening part from two runs of the supercell with the same settings, with the hole and without. There the hole's atom is a species of its own, and the others may have softer PAW files.", "The reference was calculated at its measured structure.", "The remaining notes are on the crystal's structure and ground state.", "Without a U, r²SCAN can turn an insulating oxide or halide with moments into a metal.", "r²SCAN can choose the wrong magnetic order in a metal."], "caution": "Some of these results are doubtful; see the notes after them.", "structure": {"cell": {"a": 10.024, "c": 9.479}, "sites": [["Gd", "18f", 0.0464, 0.2571, 0.6489], ["Bi", "3a", 0, 0, 0], ["O", "18f", 0.0348, 0.2225, 0.3997], ["O", "18f", 0.0419, 0.2001, 0.8891]], "relaxed_in": "r²SCAN", "starting_structure": "a guess, made by putting other elements into another crystal's structure, and relaxing or resizing it with learned potentials"}, "values": {"binding_energy_from_the_fermi_level_eV": 156.4, "binding_energy_shift_eV": -0.6, "initial_state_part_eV": -1.4, "screening_part_eV": 0.8, "counted_from": "the Fermi level", "reference_counted_from": "the Fermi level"}, "ground_state": {"method": "r²SCAN", "program": "our DFT code", "energy_above_hull_meV_per_atom": 4, "magnetic_order": "ferromagnetic"}, "notes_on_the_results": {"notes": ["The spins were started in the crystal's ferromagnetic order. The reference, bismuth, is calculated with no moments allowed, so any shift includes what the moments themselves do.", "A magnetic oxide or halide that has no gap here may be a false metal, whose orbitals can rearrange throughout the supercell once the hole lowers the symmetry, and so make the hole too cheap. A cell of 19 atoms gives the same cost within 0.2 eV, which shows no sign of such a rearrangement. It doesn't tell whether the real crystal has a gap.", "In the supercell of the reference, bismuth, the hole raises the Fermi level by 0.3 eV, so these energies may all be too low by up to that much.", "The remaining notes are on the crystal's structure and ground state.", "The ground state's Fermi level lies about 0.1 eV below a gap of about 2.1 eV, with 1 hole between them for every 19 atoms."]}, "run_times": {"this_property": ["VASP, r²SCAN ground state with its core levels, 2 runs: 60 s (2 atoms, 15×15×15 k-mesh) and 16 min (19 atoms, 325 k-points, spin-polarised) on 16 vCPUs (AMD EPYC).", "VASP, r²SCAN ΔSCF core-level binding energy from a ground state and a core-hole run, 3 runs: from 3.5 min (32 atoms, 3×3×3 k-mesh) to 18 min (38 atoms, 50 k-points, spin-polarised) on 16 vCPUs, summing to 27 min.", "Together these used 12 vCPU-hours.", "Its runs, timed or not, include those on its reference."]}}